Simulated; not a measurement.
{"formula": "GdPt2Ge2", "space_group": "P4/nmm", "property": "orbital make-up of the electronic states", "method": {"name": "r²SCAN, with Löwdin's projections of the states", "program": "our DFT code", "known_error": "In our tests on 61 crystals, our DFT code and VASP agreed within 0.05 eV on a centre and 1 point on a share nine times in ten, but another choice of orbitals often changes a share by 10 to 60% of itself, and typically moves a centre by 0.1 eV, or by 0.3 for an early metal's d and 0.7 for a metal's p."}, "notes": ["Our DFT code projects the states on free atoms' orbitals, made orthogonal by Löwdin's method, and our own script averages over energy, so counts and shares are approximate.", "A shell's centre is the mean energy of the middle 80% of its filled states, over all its element's atoms, and its marks are the means around their 10% and 90% points. Its count includes its share of the bonds, so a formally empty shell has one too.", "r²SCAN puts Gd's filled 4f states about 3 eV too high, and its empty ones too low.", "Energies are from the Fermi level, and states are counted down to −12 eV, or −17 for Gd 5d, Ge 4s and Ge 4p. A shell may have gaps between its marks, so its centre is a mean and needn't be a level. Weight in a distant band can pull a mark far out, and the centre too.", "Densities of states are of both spins, and are converged to about 5%, except beside narrow peaks and in dips. Those at the Fermi level are averaged over about 0.1 eV, so beside a steep edge they take in its tail.", "The rest of the states lies in shells that aren't named, such as most elements' outer s, or in no orbital, as between the atoms. Most metals' empty p shells aren't projected on, so their neighbours' counts and shares take in part of that weight.", "The d shell of Gd is wide enough to take in part of the neighbours' states, so its weight in the filled states and at the Fermi level can be too high.", "These states are calculated without spin–orbit coupling, which would split Gd 4f and Pt 5d.", "The remaining notes are on the crystal's structure and ground state.", "r²SCAN can choose the wrong magnetic order in a metal."], "caution": "The crystal's structure or ground state is in some doubt; see the notes after the results.", "values": {"filled_shells": {"Gd 5d": {"electrons_per_atom": 2.1, "centre_eV": -2.87, "lower_mark_eV": -8.4, "upper_mark_eV": -0.4}, "Gd 4f": {"electrons_per_atom": 7.1, "centre_eV": -5.81, "lower_mark_eV": -5.9, "upper_mark_eV": -5.7}, "Pt 5d": {"electrons_per_atom": 9.0, "centre_eV": -4.12, "lower_mark_eV": -6.1, "upper_mark_eV": -2.0}, "Ge 4s": {"electrons_per_atom": 1.4, "centre_eV": -9.54, "lower_mark_eV": -11.5, "upper_mark_eV": -3.1}, "Ge 4p": {"electrons_per_atom": 2.9, "centre_eV": -4.15, "lower_mark_eV": -7.1, "upper_mark_eV": -0.8}}, "states_at_the_fermi_level_per_eV_per_atom": 0.48, "mean_states_per_eV_per_atom_in_ranges_from_the_fermi_level": {"−1.5 to 0 eV": 0.47, "−0.3 to 0 eV": 0.49, "0 to 0.3 eV": 0.48, "0 to 1.5 eV": 1.22}, "shares_at_the_fermi_level_percent": {"Pt 5d": 29, "Gd 5d": 28, "Ge 4p": 27, "Ge 4s": 6, "Gd 4f": 3, "the rest": 7}, "states_at_the_fermi_level_per_eV_per_atom_of_its_element": {"Gd 5d": 0.66, "Gd 4f": 0.064, "Pt 5d": 0.35, "Ge 4s": 0.077, "Ge 4p": 0.32}}, "structure": {"origin_choice": 2, "cell": {"a": 4.313, "c": 9.997}, "sites": [["Gd", "2c", 0.25, 0.25, 0.2513], ["Pt", "2a", 0.75, 0.25, 0], ["Pt", "2c", 0.25, 0.25, 0.625], ["Ge", "2b", 0.75, 0.25, 0.5], ["Ge", "2c", 0.25, 0.25, 0.8682]], "relaxed_in": "r²SCAN", "starting_structure": "a calculated one from the Open Quantum Materials Database"}, "ground_state": {"method": "r²SCAN", "program": "our DFT code", "energy_above_hull_meV_per_atom": 15, "magnetic_order": "antiferromagnetic"}, "notes_on_the_results": {"notes": ["Within 1.5 eV of the Fermi level the density of states, per eV and atom and averaged over about 0.1 eV, is highest (5.69) at +1.35 eV. It stays above half of that from +1.23 to +1.43 eV. Within 1.5 eV of the Fermi level it is lowest (0.32) at +0.85 eV.", "The remaining notes are on the crystal's structure and ground state.", "The crystal lies 15 meV per atom above another structure of this formula, one built by analogy with a form of LaPt₂Ge₂, in space group P2_1/c.", "In its magnetic order, a distortion strains the crystal by up to 0.2%, which is averaged out in the structure that is given."]}, "run_times": {"this_property": ["Our DFT code, r²SCAN single point with density of states (20 atoms, 144 k-points, 847-point k-mesh for the density of states, spin-polarised): 4.0 min on 16 vCPUs (AMD EPYC)."]}}